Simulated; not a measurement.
{"title": "On bare wurtzite ZnO(10-10), one Zn atom takes 2 Cl and then 2 py", "sort": "ligand addition", "process": "A model of a step in thermal atomic layer etching. Materials and reagents are varied systematically, so this pair needn't be a known or workable etch.", "surface": "bare wurtzite ZnO(10-10). The reacting atom is one of the top Zn atoms, chosen for its low coordination. It starts with 3 O as neighbours.", "notation": "Each energy is that of its equation's right side less the left, so it's negative where energy is released. What isn't in square brackets is a gas. py is pyridine.", "series": [{"series": "On oxides, a metal atom takes 2 Cl and then 2 py", "what_changes": "the surface", "here": "bare wurtzite ZnO(10-10)"}, {"series": "On bare wurtzite ZnO(10-10), one Zn atom takes 2 Cl and then 2 of a neutral base", "what_changes": "the ligand", "here": "py"}, {"series": "On bare wurtzite ZnO(10-10), one Zn atom takes 2 Cl and then one py after another", "what_changes": "their number", "here": 2}], "method": {"slab": "The slab was cut from the bulk crystal, with 4 bilayers, of which the lowest 2 are held. Its back is bare and relaxed. For this record DFT relaxed all but the 64 held atoms of the slab's 128 (Zn₆₄O₆₄), in a periodic cell of 12.23 by 12.23 Å at 116° (1.34 nm²) that is 30 Å high.", "dft": "Plane-wave PAW DFT in our DFT code, with a cutoff of 570 eV (around which the plane waves fade out), the Γ point alone, Gaussian smearing of 0.02 eV and a dipole correction. Each gas is one molecule in a box, at the same cutoff. Structures were converged on r²SCAN+rVV10's own forces, to 0.03 eV/Å unless a doubt says otherwise, by our optimiser, in which a learned potential only chooses the next point. Each energy is then a single point with a search for lower electronic states, magnetic ones included. The values in HSE06-D3(BJ), rev-vdW-DF2, RPBE and ωB97M-V are such single points on r²SCAN+rVV10's structures, and not those methods' own minima or saddles. RPBE has no dispersion term, so can put a state that dispersion binds, as it does a large adsorbed molecule, far too high.", "search": "Each changed surface was searched with the potential PET-MAD-S 1.6, learned from r²SCAN without spin, with D3(BJ) added, in 480 to 864 relaxations from random starts, short hot dynamics, ligands placed anew, hops of anions and hops of protons. Only forms in which every ligand is whole and bonded to the reacting atom, and no other metal atom has moved by over 1.6 Å, were counted. Those counts include a deeper search, from new starts and with more moves of anions, for the surface with 2 Cl and 1 py on its Zn atom and 2 H on its O atoms, the surface with 2 Cl and 2 py on its Zn atom and 2 H on its O atoms and the surface without its Zn atom and with 2 H in its place. Some of its starts had the Cl and OH where other ligands' searches had put them. The vacancy was also searched without the limit on moves, which gained 0.1 eV at most. Molecules' shapes and spins were searched with the learned potential OrbMol-v2. DFT relaxed the lowest one or few of each, and its own lowest is given. A lower form may exist.", "crystal": "The bulk crystal is ZnO in the space group P6_3mc, relaxed in r²SCAN+rVV10, with a 7×7×4 mesh of k-points."}, "known_errors": ["This sort of step hasn't been checked against measurements on surfaces.", "A search with twice the effort and another seed led DFT to a form of one of the changed surfaces over 0.1 eV lower in 11 of 46 repeated cases (by up to 1.33 eV). Those repeats were made without any deeper search. On halides, slabs with 1.5 to 2.1 times the atoms changed 12 cases' energies by 0.076 eV on average (2.1% of their mean size), and by at most 0.22. VASP, on the same structures and where it found the same total moments, changed 26 cases' energies by 0.035 eV on average (1.3% of their mean size), and by at most 0.18. A finer k-mesh changed 24 cases' energies by 0.007 eV on average (0.2% of their mean size), and by at most 0.08.", "With two or more ligands on the atom, one search alone can miss a far lower form. ", "Molecules and crystals passed our check of the changes between like cases, against measured or tabulated enthalpies, which include the vibrations that these energies lack. r²SCAN+rVV10's mean errors, with their shares of the enthalpies' mean size, were 0.17 eV (5%) for 19 sublimations of halides, 0.10 eV (9%) for 13 gaseous dimers and adducts, 0.31 eV (33%) for 9 gas reactions that each exchange two to four F for Cl (half of it from InF₃ alone) and 0.33 eV (35%) for 4 reactions that form gaseous acetylacetonates. In the first two groups its values mostly lie above the enthalpies. On r²SCAN+rVV10's structures the four shares were 4, 8, 50 and 52% in HSE06-D3(BJ); 11, 10, 39 and 46% in rev-vdW-DF2; 43, 42, 41 and 53% in RPBE; 4, 5, 35 and 24% in ωB97M-V.", "Energies are electronic ones, extrapolated to no smearing, with no zero-point, thermal or entropy terms and no spin–orbit coupling. They hold for this slab and coverage, and the slab's size wasn't varied for this case.", "These are differences between minima. No barrier was calculated, nor any decomposition of the ligands, and each gas is the one written molecule, though some would condense or form larger ones."], "values": [{"quantity": "energy to take up the last ligand", "definition": "[the surface with 2 Cl and 1 py on its Zn atom and 2 H on its O atoms] + pyridine → [the surface with 2 Cl and 2 py on its Zn atom and 2 H on its O atoms]", "eV": {"r²SCAN+rVV10": -1.01, "HSE06-D3(BJ)": -1.01, "rev-vdW-DF2": -0.91, "RPBE": -0.18, "ωB97M-V": -1.03}, "agreement": "The 4 methods with dispersion agree on the sign, and span 0.12 eV, or 12% of r²SCAN+rVV10's value. RPBE, without dispersion, has the same sign as r²SCAN+rVV10."}, {"quantity": "energy for the atom to leave with its ligands", "definition": "[the surface with 2 Cl and 2 py on its Zn atom and 2 H on its O atoms] → [the surface without its Zn atom and with 2 H in its place] + ZnCl₂(py)₂", "eV": {"r²SCAN+rVV10": 3.26, "HSE06-D3(BJ)": 3.34, "rev-vdW-DF2": 2.76, "RPBE": 0.74, "ωB97M-V": 3.28}, "agreement": "The 4 methods with dispersion agree on the sign, and span 0.58 eV, or 18% of r²SCAN+rVV10's value. RPBE, without dispersion, has the same sign as r²SCAN+rVV10."}, {"quantity": "energy of the whole removal from this site", "definition": "[the starting surface] + 2 HCl + 2 pyridine → [the surface without its Zn atom and with 2 H in its place] + ZnCl₂(py)₂", "eV": {"r²SCAN+rVV10": -3.31, "HSE06-D3(BJ)": -3.26, "rev-vdW-DF2": -3.12, "RPBE": -2.8, "ωB97M-V": -3.34}, "agreement": "The 4 methods with dispersion agree on the sign, and span 0.22 eV, or 7% of r²SCAN+rVV10's value. RPBE, without dispersion, has the same sign as r²SCAN+rVV10."}, {"quantity": "energy of the whole removal from the bulk crystal", "definition": "[one Zn atom's share of the bulk crystal] + 2 HCl + 2 pyridine → ZnCl₂(py)₂ + H₂O", "eV": {"r²SCAN+rVV10": -2.07, "HSE06-D3(BJ)": -2.1, "rev-vdW-DF2": -2.02, "RPBE": -2.04, "ωB97M-V": -2.08}, "agreement": "The 4 methods with dispersion agree on the sign, and span 0.08 eV, or 4% of r²SCAN+rVV10's value. RPBE, without dispersion, has the same sign as r²SCAN+rVV10."}], "notes": ["In the search for the surface with 2 Cl and 1 py on its Zn atom and 2 H on its O atoms, the learned potential met a form 0.38 eV below its own lowest, in which a ligand was no longer bonded to the reacting atom, and which DFT didn't calculate. That form was passed over, so the state may be metastable.", "With 2 Cl and 1 py, the Zn atom has moved 6.7 Å from its site, and is already partly removed.", "In the search for the surface with 2 Cl and 2 py on its Zn atom and 2 H on its O atoms, the learned potential met a form 0.50 eV below its own lowest, in which a ligand was no longer bonded to the reacting atom, and which DFT didn't calculate. That form was passed over, so the state may be metastable.", "With 2 Cl and 2 py, the Zn atom has moved 6.9 Å from its site, and is already partly removed."], "states": {"about": "All of these are r²SCAN+rVV10's, unless a key names another method. An atom's number is its place in the cell, and a bonded neighbour is any atom within about 1.3 times the sum of the covalent radii. A slab's gap and edges are those of the whole thin slab at its k-points, surface states and underside included, so they aren't the material's own. Where a molecule has no bound empty level, its LUMO is a state of its box. The dipole is the whole cell's, and is positive where its positive end is on top. Numbers differ from state to state. Positions are those of the reacting atom, its ligands and their bonded neighbours, or of the atoms around a vacancy, with the vacuum along +z.", "each": [{"state": "the starting surface", "formula": "Zn₆₄O₆₄", "bonded_neighbours_Å": {"Zn115": "O123 1.84, O107 1.91, O110 1.91"}, "bonds_that_tie_it_to_the_surface_Å": {"Zn115": [1.84, 1.91, 1.91]}, "bader_charges_e": {"Zn115": 1.25}, "gap_eV": {"r²SCAN+rVV10": 1.26, "HSE06-D3(BJ)": 2.55}, "band_edges_from_the_vacuum_eV": {"r²SCAN+rVV10": {"highest_filled": -5.91, "lowest_empty": -4.65}, "HSE06-D3(BJ)": {"highest_filled": -6.72, "lowest_empty": -4.17}}, "dipole_e_Å": -0.02, "positions_Å": "O107 -3.77 9.94 14.35; O110 -5.47 7.20 14.35; Zn115 -3.92 8.13 14.97; O123 -2.39 7.18 15.32"}, {"state": "the surface with 2 Cl and 1 py on its Zn atom and 2 H on its O atoms", "formula": "Zn₆₄C₅H₇NO₆₄Cl₂", "other_starts_relaxed_by_dft_lie_higher_by_eV": [0.04, 0.04, 0.43, 0.59, 0.63], "bonded_neighbours_Å": {"Zn115": "O125 1.93, N133 2.04, Cl131 2.31, Cl130 2.32", "H129": "O123 0.97", "H132": "O128 0.96"}, "bonds_that_tie_it_to_the_surface_Å": {"Zn115": [1.93]}, "ligands'_bonds_to_metal_atoms_Å": ["Cl: Cl130–Zn115 2.32, Cl130–Zn120 2.36", "Cl: Cl131–Zn115 2.31, Cl131–Zn117 2.39", "py: N133–Zn115 2.04"], "rise_from_its_starting_place_Å": 2.13, "bader_charges_e": {"Zn115": 1.23, "Cl130": -0.64, "Cl131": -0.64, "N133": -1.32, "sum over the ligands": -1.15}, "gap_eV": {"r²SCAN+rVV10": 1.3, "HSE06-D3(BJ)": 2.6}, "dipole_e_Å": 0.57}, {"state": "the surface with 2 Cl and 2 py on its Zn atom and 2 H on its O atoms", "formula": "Zn₆₄C₁₀H₁₂N₂O₆₄Cl₂", "other_starts_relaxed_by_dft_lie_higher_by_eV": [0.95, 0.95, 0.97, 1.05], "bonded_neighbours_Å": {"Zn115": "O125 1.94, N144 2.04, N131 2.07, Cl129 2.55, Cl142 2.64", "H130": "O128 0.96", "H143": "O123 0.97"}, "bonds_that_tie_it_to_the_surface_Å": {"Zn115": [1.94]}, "ligands'_bonds_to_metal_atoms_Å": ["Cl: Cl129–Zn115 2.55, Cl129–Zn120 2.29", "py: N131–Zn115 2.07", "Cl: Cl142–Zn115 2.64, Cl142–Zn117 2.31", "py: N144–Zn115 2.04"], "rise_from_its_starting_place_Å": 2.32, "bader_charges_e": {"Zn115": 1.26, "Cl129": -0.68, "N131": -1.32, "Cl142": -0.69, "N144": -1.32, "sum over the ligands": -1.15}, "gap_eV": {"r²SCAN+rVV10": 1.3, "HSE06-D3(BJ)": 2.6}, "band_edges_from_the_vacuum_eV": {"r²SCAN+rVV10": {"highest_filled": -4.21, "lowest_empty": -2.91}, "HSE06-D3(BJ)": {"highest_filled": -5.04, "lowest_empty": -2.44}}, "dipole_e_Å": 1.25, "positions_Å": "Zn115 -5.28 1.76 17.29; Zn117 -7.42 2.78 15.32; Zn120 -3.12 -0.04 15.22; O123 -2.50 7.24 15.29; O125 -5.75 1.68 15.41; O128 -1.40 -1.03 15.26; Cl129 -3.86 -0.35 17.36; H130 -1.18 -1.22 16.18; N131 -3.69 2.99 17.81; C132 -3.90 4.31 17.89; C133 -2.86 5.23 17.94; C134 -1.56 4.79 17.85; C135 -1.33 3.42 17.74; C136 -2.41 2.56 17.73; H137 -4.93 4.62 17.93; H138 -3.09 6.29 17.98; H139 -0.73 5.49 17.85; H140 -0.32 3.01 17.66; H141 -2.28 1.49 17.67; Cl142 -7.18 3.58 17.47; H143 -3.32 7.75 15.16; N144 -6.40 0.83 18.71; C145 -7.09 -0.27 18.36; C146 -7.94 -0.91 19.26; C147 -8.05 -0.42 20.55; C148 -7.33 0.72 20.90; C149 -6.52 1.31 19.95; H150 -6.99 -0.62 17.34; H151 -8.49 -1.78 18.93; H152 -8.70 -0.90 21.27; H153 -7.39 1.14 21.90; H154 -5.96 2.22 20.17"}, {"state": "pyridine", "formula": "C₅H₅N", "bader_charges_e": {"N1": -1.24}}, {"state": "the surface without its Zn atom and with 2 H in its place", "formula": "Zn₆₃H₂O₆₄", "other_starts_relaxed_by_dft_lie_higher_by_eV": [0.09, 0.2], "bonded_neighbours_Å": {"H128": "O122 0.96", "H129": "O110 0.98", "O107": "Zn115 1.88, Zn104 1.93, Zn83 1.93", "O110": "H129 0.98, Zn117 1.96, Zn103 2.04, Zn86 2.06", "O122": "H128 0.96, Zn102 1.93, Zn99 1.94"}, "gap_eV": {"r²SCAN+rVV10": 1.29, "HSE06-D3(BJ)": 2.58}, "dipole_e_Å": 0.09, "positions_Å": "O107 -3.80 9.80 14.37; O110 -5.43 7.28 14.33; O122 -2.07 6.98 15.39; H128 -2.56 7.30 16.15; H129 -4.73 7.89 14.66"}, {"state": "ZnCl₂(py)₂", "formula": "ZnC₁₀H₁₀N₂Cl₂", "bonded_neighbours_Å": {"Zn1": "N15 2.09, N4 2.09, Cl3 2.19, Cl2 2.19"}, "bader_charges_e": {"Zn1": 1.19, "Cl2": -0.69, "Cl3": -0.69, "N4": -1.32, "N15": -1.32}, "homo_lumo_gap_eV": {"r²SCAN+rVV10": 3.66, "HSE06-D3(BJ)": 4.69}, "positions_Å": "Zn1 8.13 7.96 7.42; Cl2 8.65 5.84 7.55; Cl3 6.80 9.16 6.17; N4 9.97 8.93 7.28; C5 10.04 10.19 6.85; C6 11.25 10.87 6.74; C7 12.41 10.22 7.11; C8 12.34 8.90 7.55; C9 11.10 8.29 7.61; H10 9.09 10.64 6.57; H11 11.26 11.89 6.38; H12 13.37 10.72 7.05; H13 13.23 8.35 7.83; H14 10.97 7.26 7.93; N15 7.56 8.46 9.37; C16 6.85 9.57 9.61; C17 6.47 9.94 10.89; C18 6.83 9.13 11.96; C19 7.55 7.97 11.71; C20 7.90 7.67 10.40; H21 6.58 10.15 8.73; H22 5.90 10.85 11.04; H23 6.55 9.39 12.97; H24 7.85 7.30 12.51; H25 8.45 6.77 10.13"}, {"state": "HCl", "formula": "HCl", "bonded_neighbours_Å": {"H1": "Cl2 1.28"}, "bader_charges_e": {"H1": 0.29, "Cl2": -0.29}}, {"state": "H₂O", "formula": "H₂O", "bonded_neighbours_Å": {"H1": "O2 0.96"}, "bader_charges_e": {"H1": 0.57, "O2": -1.14}}]}, "run_times": ["r²SCAN+rVV10 relaxation in our DFT code, with the learned potential PET-MAD choosing the steps, 18 runs (128 to 154 atoms): 30 to 210 s each on 16 vCPUs (AMD EPYC, Intel Xeon).", "r²SCAN+rVV10 single point in our DFT code, with a search for lower electronic states, 18 runs (128 to 154 atoms): 63 to 399 s each on 16 vCPUs (AMD EPYC, Intel Xeon).", "search for low forms with the learned potential PET-MAD and D3(BJ), 20 runs (129 to 156 atoms): 736 to 4,104 s each on 16 vCPUs (AMD EPYC, Intel Xeon).", "search for low forms with the learned potential PET-MAD and D3(BJ), 3 runs (128 to 129 atoms): 1,437 to 2,413 s each on 32 vCPUs (AMD EPYC).", "rev-vdW-DF2 single point in our DFT code, with a search for lower electronic states, 5 runs (128 to 154 atoms): 40 to 276 s each on 16 vCPUs (AMD EPYC, Intel Xeon).", "RPBE single point in our DFT code, with a search for lower electronic states, 5 runs (128 to 154 atoms): 31 to 66 s each on 16 vCPUs (AMD EPYC).", "HSE06-D3(BJ) single point in our DFT code, with a search for lower electronic states, 2 runs (128 to 129 atoms): 13 to 17 s each on one H200.", "ωB97M-V single point in our DFT code, with a search for lower electronic states (128 atoms): 30 s on one H100.", "HSE06-D3(BJ) single point in our DFT code, with a search for lower electronic states, 2 runs (143 to 154 atoms): 316 to 394 s each on 16 vCPUs (AMD EPYC).", "ωB97M-V single point in our DFT code, with a search for lower electronic states, 2 runs (143 to 154 atoms): 1,260 to 2,107 s each on 16 vCPUs (AMD EPYC, Intel Xeon).", "search for a molecule's low forms with the learned potential OrbMol-v2, 4 runs (2 to 25 atoms): 8 to 356 s each on 8 vCPUs (AMD EPYC, Intel Xeon).", "r²SCAN+rVV10 relaxation of a molecule in our DFT code, with the learned potential OrbMol-v2 choosing the steps, 4 runs (2 to 25 atoms): 13 to 902 s each on 16 vCPUs (AMD EPYC).", "r²SCAN+rVV10 single point of a molecule in our DFT code, with a search for lower electronic states, 3 runs (2 to 11 atoms): 32 to 74 s each on 8 vCPUs (AMD EPYC).", "rev-vdW-DF2 single point of a molecule in our DFT code, with a search for lower electronic states, 3 runs (2 to 11 atoms): 18 to 30 s each on 8 vCPUs (AMD EPYC).", "RPBE single point of a molecule in our DFT code, with a search for lower electronic states, 3 runs (2 to 11 atoms): 9 to 16 s each on 8 vCPUs (AMD EPYC).", "HSE06-D3(BJ) single point of a molecule in our DFT code, with a search for lower electronic states, 3 runs (2 to 11 atoms): 17 to 37 s each on 8 vCPUs (AMD EPYC).", "ωB97M-V single point of a molecule in our DFT code, with a search for lower electronic states, 3 runs (2 to 11 atoms): 60 to 92 s each on 8 vCPUs (AMD EPYC).", "HSE06-D3(BJ) single point in our DFT code, with a search for lower electronic states (129 atoms): 26 s on one H100.", "ωB97M-V single point in our DFT code, with a search for lower electronic states, 2 runs (129 atoms): 30 to 35 s each on one H200.", "r²SCAN+rVV10 single point of a molecule in our DFT code, with a search for lower electronic states (25 atoms): 70 s on 16 vCPUs (AMD EPYC).", "rev-vdW-DF2 single point of a molecule in our DFT code, with a search for lower electronic states (25 atoms): 29 s on 16 vCPUs (AMD EPYC).", "RPBE single point of a molecule in our DFT code, with a search for lower electronic states (25 atoms): 18 s on 16 vCPUs (AMD EPYC).", "HSE06-D3(BJ) single point of a molecule in our DFT code, with a search for lower electronic states (25 atoms): 16 s on one H200.", "ωB97M-V single point of a molecule in our DFT code, with a search for lower electronic states (25 atoms): 25 s on one H100.", "r²SCAN+rVV10 single point of the bulk crystal in our DFT code, with a search for lower electronic states (4 atoms): 4 s on 16 vCPUs (AMD EPYC).", "rev-vdW-DF2 single point of the bulk crystal in our DFT code, with a search for lower electronic states (4 atoms): 4 s on 16 vCPUs (AMD EPYC).", "RPBE single point of the bulk crystal in our DFT code, with a search for lower electronic states (4 atoms): 4 s on 16 vCPUs (AMD EPYC).", "HSE06-D3(BJ) single point of the bulk crystal in our DFT code, with a search for lower electronic states (4 atoms): 14 s on one H200.", "ωB97M-V single point of the bulk crystal in our DFT code, with a search for lower electronic states (4 atoms): 14 s on one H100."]}